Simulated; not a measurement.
{"formula": "C14H20BClFeOSn", "space_group": "P-1", "property": "spin–orbit splittings at the band edges", "method": {"name": "r²SCAN with spin–orbit coupling", "program": "dft", "known_error": "In our tests on 11 semiconductors with no atom heavier than tellurium, r²SCAN's split-off energies were typically 5% under the measured ones (in Carrier and Wei, arXiv:cond-mat/0403409), while its gaps are usually too narrow, and its spin splittings have had only one test against measurement (Sakano et al., arXiv:1205.3005)."}, "notes": ["The bands, and so the gap, were made self-consistent with spin–orbit coupling, with no atom moved.", "The crystal has an inversion, which with time reversal keeps every level twofold, so no band's spins are split.", "Coordinates of k are in the reciprocal axes of the conventional cell.", "The remaining notes are on the crystal's structure and ground state.", "In a crystal of molecules, the gap in r²SCAN+rVV10 was typically 35 to 45% narrower than by G₀W₀ in our tests."], "structure": {"cell": {"a": 6.813, "b": 7.466, "c": 15.124, "alpha": 86.93, "beta": 83.16, "gamma": 79.94}, "sites": [["Fe", "2i", 0.0036, 0.2307, 0.1365], ["Sn", "2i", 0.1459, 0.3521, 0.3464], ["H", "2i", 0.0024, 0.8371, 0.513], ["H", "2i", 0.0689, 0.9201, 0.612], ["H", "2i", 0.0552, 0.5928, 0.1408], ["H", "2i", 0.078, 0.0853, 0.9337], ["H", "2i", 0.1098, 0.0601, 0.7552], ["H", "2i", 0.1679, 0.4158, 0.9871], ["H", "2i", 0.2041, 0.7125, 0.566], ["H", "2i", 0.2357, 0.7585, 1.0032], ["H", "2i", 0.2875, 0.7164, 0.715], ["H", "2i", 0.2921, 0.7991, 0.3879], ["H", "2i", 0.3236, 0.4607, 0.4791], ["H", "2i", 0.3445, 0.0746, 0.0271], ["H", "2i", 0.338, 0.7039, 0.2226], ["H", "2i", 0.3662, 0.5327, 0.8677], ["H", "2i", 0.3562, 0.9722, 0.4494], ["H", "2i", 0.4146, 0.2602, 0.7759], ["H", "2i", 0.478, 0.4877, 0.377], ["H", "2i", 0.4678, 0.7864, 0.125], ["H", "2i", 0.4791, 0.2682, 0.4292], ["H", "2i", 0.4547, 0.1599, 0.6236], ["B", "2i", 0.3611, 0.9932, 0.2282], ["C", "2i", 0.0578, 0.7987, 0.5772], ["C", "2i", 0.1357, 0.4549, 0.1343], ["C", "2i", 0.1445, 0.9663, 0.8964], ["C", "2i", 0.162, 0.9526, 0.8019], ["C", "2i", 0.1937, 0.3328, 0.2062], ["C", "2i", 0.1952, 0.3606, 0.0529], ["C", "2i", 0.2275, 0.7935, 0.9333], ["C", "2i", 0.2555, 0.7713, 0.7808], ["C", "2i", 0.288, 0.1801, 0.0744], ["C", "2i", 0.2899, 0.1606, 0.1691], ["C", "2i", 0.2957, 0.6733, 0.8618], ["C", "2i", 0.3864, 0.3992, 0.416], ["C", "2i", 0.3874, 0.9027, 0.3864], ["C", "2i", 0.4437, 0.7951, 0.1974], ["O", "2i", 0.3412, 0.0364, 0.3171], ["Cl", "2i", 0.0628, 0.3415, 0.6453]], "relaxed_in": "r²SCAN+rVV10", "starting_structure": "a measured one from the Crystallography Open Database"}, "values": {"r²SCAN_gap_without_the_coupling_eV": 2.94, "r²SCAN_gap_with_the_coupling_eV": 2.91, "valence_top_at": "near k = (−0.08, 0.17, 0.25)", "conduction_bottom_at": "zone-boundary point k = (0.5, 0.5, 0)", "valence_spin_splitting_meV": 0, "valence_spin_splitting_coefficient_α_eV_Å": 0, "conduction_spin_splitting_meV": 0, "conduction_spin_splitting_coefficient_α_eV_Å": 0}, "ground_state": {"method": "r²SCAN+rVV10", "program": "dft", "energy_above_hull_meV_per_atom": 173, "magnetic_order": "none"}, "notes_on_the_results": {"notes": ["Without the coupling, neither edge is a threefold level that lies clear of the other bands, so no split-off energy is given."]}, "run_times": {"this_property": ["r²SCAN single point, 2 runs (78 atoms): 8 s (18 k-points) and 45 s (60 k-points) on 16 vCPUs.", "r²SCAN single point with band energies, 2 runs (78 atoms, 18 k-points): 18 s (bands at 53 k-points) and 20 s (bands at 62 k-points) on 16 vCPUs (AMD EPYC).", "r²SCAN+SOC single point with band energies (78 atoms, 18 k-points, with a search for the band edges over many further k-points): 29 s on 16 vCPUs (AMD EPYC).", "Together these used 32 vCPU-minutes."]}}